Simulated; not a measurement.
{"formula": "Rb2TbYO4", "space_group": "P-3m1", "property": "point defect", "of": {"defect": "Tb on Rb's site"}, "method": {"name": "HSE06 supercell at one k-point, with the atoms held where r²SCAN left them after a search in PBEsol, and corrected for its size, with the 4f electrons of Tb held in the core, as many as Tb³⁺ has", "program": "VASP 6.6.1, with our DFT code for the band gap and the permittivities, and pydefect 0.10.1 for the correction", "known_error": "This sort of defect wasn't checked systematically, but donors' levels deeper than 0.1 eV were 0.3 eV from measured ones on average, and anion vacancies' 0.5 eV; any level at which the 4f shell of Tb gains or loses an electron is missing, and so is any charge that needs one."}, "notes": ["Charges from +2 to −2 were calculated, in a supercell of 72 atoms whose images lie 10.5 Å apart. There, at one mean-value k-point, away from Γ, VASP relaxed 20 defect structures with PBEsol, and then, with r²SCAN, the best at each charge that the defect held. A relaxation stops, often at its first step in the second functional, once it is predicted to gain under 4 meV more in the first or 8 meV in the second, and that gain is counted. One that runs out of steps may have up to 50 meV left. The size correction (after Kumagai and Oba) uses a static permittivity of 9.9 to 15.9 by axis.", "Each charge's spin was chosen at a k-point that splits degenerate levels, and in PBEsol unless another came close there, so a higher one may be the true one. Only the nearest neighbours are listed, so longer bonds may be left out.", "The remaining notes are on the crystal's structure and ground state.", "Tb is calculated as trivalent, with its 4f electrons held in the core, so their moment and levels are left out. Its PAW file is pslibrary's, regenerated with an added f projector that was set by agreement with VASP.", "Tb's filled 4f level can really lie above the anions' bands, and narrow the gap greatly.", "The gap in r²SCAN is usually too narrow, unless a real 4f level lies inside it."], "caution": "Some of these results are doubtful; see the notes after them.", "structure": {"cell": {"a": 3.489, "c": 13.017}, "sites": [["Rb", "2d", "1/3", "2/3", 0.2505], ["Tb", "1a", 0, 0, 0], ["Y", "1b", 0, 0, 0.5], ["O", "2d", "1/3", "2/3", 0.5877], ["O", "2d", "1/3", "2/3", 0.9112]], "relaxed_in": "r²SCAN", "starting_structure": "a calculated one from the Open Quantum Materials Database"}, "values": {"host_band_gap_eV": 5.31, "stable_charges": [2, 1, 0, -1], "transition_levels": [{"charges": "+2/+1", "above_valence_band_eV": 4.29, "below_conduction_band_eV": 1.02}, {"charges": "+1/0", "above_valence_band_eV": 4.72, "below_conduction_band_eV": 0.58}, {"charges": "0/-1", "above_valence_band_eV": 5.02, "below_conduction_band_eV": 0.28}]}, "ground_state": {"method": "r²SCAN", "program": "our DFT code", "energy_above_hull_meV_per_atom": 0, "magnetic_order_without_4f_moments": "none"}, "notes_on_the_results": {"notes": ["VASP then ran HSE06 on five of the defect's structures and on the perfect cell, with the atoms held. Those are the states that were stable in r²SCAN or might become so, and the hybrid hasn't tested any other charge. The valence-band top is the perfect cell's highest level, moved by r²SCAN's step from its k-point to the true top, and the gap of 5.3 eV is HSE06's by our DFT code. The 4f electrons of Tb are held in the core, so any band edge, level or trapping that they would bring is left out.", "As the Fermi level rises through the gap, the defect's charge goes from +2 to +1, then 0, then −1. (+2/+1) lies 4.29 eV above the valence-band top and 1.02 eV below the conduction-band bottom. (+1/0) lies 4.72 eV above the valence-band top and 0.58 eV below the conduction-band bottom. (0/−1) lies 5.02 eV above the valence-band top and 0.28 eV below the conduction-band bottom.", "Counting from the valence-band top, the study from r²SCAN's energies, in the same gap, has (+2/+1) at 4.32 eV; (+1/0) at 4.68 eV; (0/−1) at 5.07 eV.", "At a charge of +2, it has 6 O at 2.32 to 2.69 Å and 6 Rb at 3.58 Å, where Rb had 6 O at 2.91 Å and 6 Rb at 3.49 Å. At a charge of +1, with one unpaired electron and 59% of the atoms' spin on one Tb, it has 6 O at 2.21 to 2.95 Å and 4 Rb at 3.41 to 3.56 Å, where Rb had 6 O at 2.91 Å and 6 Rb at 3.49 Å (of which 2 Rb are now 3.72 Å away), and lies 0.3 Å off the site. At a charge of 0, with two unpaired electrons and 54% of the atoms' spin on one Tb, it has 4 O at 2.35 to 2.74 Å and 4 Rb at 3.32 to 3.60 Å, where Rb had 6 O at 2.91 Å and 6 Rb at 3.49 Å (of which 2 Rb are now 3.70 to 3.78 Å away and 2 O are now 3.21 to 3.24 Å away), and lies 0.3 Å off the site. At a charge of −1, with one unpaired electron and 45% of the atoms' spin on one Tb, it has 2 O at 2.28 Å and 4 Rb at 3.28 to 3.61 Å, where Rb had 6 O at 2.91 Å and 6 Rb at 3.49 Å (of which 2 Rb are now 3.80 Å away and 4 O are now 3.13 to 3.26 Å away), and lies 0.5 Å off the site.", "HSE06 often makes so wide a gap too narrow, by a few tenths of an eV or, in the widest, by over 2 eV, so levels may lie further from one edge or both than is given, and one just inside the true gap may be missed."]}, "run_times": {"this_property": ["Our DFT code, r²SCAN single point (8 atoms, 98 k-points): 7 s on 4 vCPUs (Intel Xeon).", "Our DFT code, HSE06 single point with band energies (8 atoms, 54 k-points, bands at 2 k-points): 17 s on 16 vCPUs (AMD EPYC).", "Our DFT code, r²SCAN single point with band energies (8 atoms, 225 k-points, bands at 4 k-points): 11 s on 4 vCPUs (Intel Xeon).", "Our DFT code, r²SCAN DFPT Γ-point phonons, permittivity and Born charges with their ground state (8 atoms, 98 k-points, 128-point k-mesh for the field's response in a reduced basis, 576-point k-mesh for the sum of the electric susceptibility): 57 s on 16 vCPUs (AMD EPYC).", "pydefect, finite-size charge corrections, 21 runs: 2 to 3 s each on 4 vCPUs (AMD EPYC), summing to 46 s.", "Its runs, timed or not, include those on the perfect crystal, and the semilocal search for the defect's structures."]}}